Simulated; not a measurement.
{"formula": "Ba3Rh4Zn4", "space_group": "I-43m", "property": "Bader charges", "method": {"name": "r²SCAN, with Bader's analysis of the density", "program": "our DFT code", "known_error": "In our tests on over 100 crystals, our DFT code's and VASP's mean charges of an element differed by 0.01 e in the median, and by about 0.3 e at most, in perchlorates, where our DFT code's match a calculation with all the electrons."}, "notes": ["A Bader charge is not an oxidation state: in a salt it's usually smaller, and in an alloy it also counts how the atoms share the space.", "Our own script averages the atoms' charges, and gives any maximum of the density on a bond between two like atoms of a non-metal or metalloid to those atoms.", "Electrons between the atoms, as in an electride, count as an atom's unless the density has a maximum there."], "caution": "The crystal's structure or ground state is in some doubt; see the notes after the results.", "values": {"mean_charges_e": {"Ba": 1.18, "Rh": -0.79, "Zn": -0.09}, "mean_basin_volumes_Å3": {"Ba": 26.5, "Rh": 22.2, "Zn": 19.1}}, "structure": {"cell": {"a": 7.881}, "sites": [["Ba", "6b", 0, 0.5, 0.5], ["Rh", "8c", 0.1231, 0.1231, 0.1231], ["Zn", "8c", 0.3077, 0.3077, 0.3077]], "relaxed_in": "r²SCAN", "starting_structure": "a calculated one from the Open Quantum Materials Database"}, "ground_state": {"method": "r²SCAN", "program": "our DFT code", "energy_above_hull_meV_per_atom": 0, "magnetic_order": "none"}, "notes_on_the_results": {"notes": ["The remaining notes are on the crystal's structure and ground state.", "The ground state's bands, in r²SCAN, touch or overlap only slightly, and that functional can close a real gap."]}, "run_times": {"this_property": ["Our DFT code, r²SCAN single point with Bader charges (11 atoms, 8×8×8 k-mesh): 30 s on 4 vCPUs (AMD EPYC)."]}}